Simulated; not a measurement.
{"formula": "Rb2Ni2UTe4", "space_group": "P-1", "property": "effective masses", "method": {"name": "r²SCAN+rVV10 without spin–orbit coupling or phonons, as the bare bands' conductivity masses, averaged over each edge's carriers at 300 K", "program": "The DFT code and BoltzTraP2 26.3.1", "known_error": "We have no test on magnets or on f bands, whose masses depend strongly on the functional."}, "notes": ["A carrier's mass is the harmonic mean over directions.", "The distance to the next band is the least at one k-point, among the states within 0.1 eV of the edge.", "The moments are held in their order, which a real crystal may have lost at 300 K. Another order, even of nearly the same energy, can halve or double a heavy mass.", "In reality an actinide's 5f bands are much changed by spin–orbit coupling and by correlation, which are left out, so the figures for any edge that is made of them are only a rough guide.", "The remaining notes are on the crystal's structure and ground state.", "A partly filled 5f shell has several states in r²SCAN, and a calculation can end in one that is up to 0.1 eV per atom above the lowest, with another gap and another ranking of the magnetic orders. An order of the 5f electrons can distort a crystal far more here than it really does: in our tests it strained a cubic one by 3.5%.", "The ground state's moments on uranium are the spins alone, without the orbital moments that spin–orbit coupling brings. The real moments on uranium, and their order, may be quite different, or they may vanish.", "r²SCAN's large moments can open a gap in a chalcogenide or pnictide of Fe, Co or Ni that is really a metal, as FeSe is, though a real gap may also be over twice as wide.", "r²SCAN+rVV10 can choose the wrong magnetic order, or give one to a crystal that really has none."], "caution": "Some of these results are doubtful; see the notes after them.", "structure": {"cell": {"a": 4.257, "b": 8.172, "c": 8.689, "alpha": 71.11, "beta": 89.65, "gamma": 75.16}, "sites": [["Rb", "2i", 0.1229, 0.7358, 0.5483], ["Ni", "2i", 0.2627, 0.3836, 0.0065], ["U", "1a", 0, 0, 0], ["Te", "2i", 0.2309, 0.5945, 0.1753], ["Te", "2i", 0.4673, 0.0593, 0.2309]], "relaxed_in": "r²SCAN+rVV10", "starting_structure": "a calculated one from the Alexandria database"}, "values": {"electron_mass_mₑ": 2.4, "electron_masses_by_direction_mₑ": {"at 7° from a": 1.0, "at 19° from b": 5.0, "at 18° from the normal to the ab plane": 15}, "electron_density_of_states_mass_mₑ": 4.4, "effective_density_of_conduction_states_at_300_K_per_cm3": 2.3e+20, "distance_to_the_next_conduction_band_of_its_spin_eV": 0.04, "hole_mass_mₑ": 1.6, "hole_masses_by_direction_mₑ": {"along a": 0.54, "at 12° from [1−1−1]": 19, "at 12° from [01−1]": 44}, "hole_density_of_states_mass_mₑ": 4.6, "effective_density_of_valence_states_at_300_K_per_cm3": 2.4e+20, "distance_to_the_next_valence_band_of_its_spin_eV": 0.08}, "ground_state": {"method": "r²SCAN+rVV10", "program": "dft", "energy_above_hull_meV_per_atom": 55, "magnetic_order": "antiferromagnetic"}, "notes_on_the_results": {"notes": ["The gap of these bands, 0.26 eV, is well under HSE06's, 1.29, so their edges may be other states than the real ones, or have other shapes.", "The real crystal may be a metal, without these band edges.", "The magnetic cell is twice as large as the crystal's primitive cell. That folds the bands, so the next band can be the same one, brought from another wavevector.", "The remaining notes are on the crystal's structure and ground state.", "The crystal's relaxation began in space group C2/m with 9 atoms in the primitive cell, and didn't keep that symmetry.", "The pattern of the opposed spins is in doubt, since the order that was lowest in rougher runs seems to lack a change of structure by which the ground state gained.", "Against the structure on which the magnetic orders were first compared, the lowest one's relaxation strains the crystal by up to 1.1% and shifts atoms by up to 0.20 Å.", "The ground state's band edges weren't searched for again with spin–orbit coupling, so its gap with that may be too wide."]}, "run_times": {"this_property": ["r²SCAN+rVV10 single point with band energies, 6 runs (18 atoms, 240 k-points, spin-polarised): from 1.9 min (bands at 272 k-points) to 6.5 min (bands at 320 k-points) on 16 vCPUs, summing to 22 min.", "BoltzTraP2, band interpolation and Boltzmann transport (18 atoms, 16 bands, 584 irreducible k-points): 10 s on 4 vCPUs (AMD EPYC).", "Together these used 6.0 vCPU-hours."]}}